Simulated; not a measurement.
{"material": "amorphous Si₅₀B₂₂Mg₁₈Al₁₀ oxynitride with 20% N", "nominal_atomic_percent": {"Al": 3.99, "B": 8.77, "Mg": 7.17, "N": 12.03, "O": 48.12, "Si": 19.93}, "how_its_cells_were_made": "The learned potential PET-MAD-S 1.6 cooled 6 melts of about 100 atoms (starting temperature 4000 to 4400 K) at 110 to 120 K/ps, with its pressure corrected to DFT's, to 45% of their starting temperature, and then to 300 K in a few ps. VASP, in r²SCAN+rVV10 without spin, then relaxed each glass's atoms and volume at 0 K. Springs kept the hot anions from pairing. So fast a quench leaves more disorder than a real glass has, and the composition may really crystallise or unmix.", "caution": "Some of these results are doubtful; see the notes after them.", "cell": "Number 4 of 6. One cell's values scatter about the glass's.", "atoms_in_the_cell": {"Al": 4, "B": 8, "Mg": 8, "N": 12, "O": 48, "Si": 20}, "structure": {"method": "A learned potential's quench, last relaxed in r²SCAN+rVV10 by our DFT code.", "cubic_cell_side_angstrom": 10.692, "positions_angstrom": {"Al": [[2.49, 6.84, 3.03], [8.3, 5.57, 7.54], [8.34, 8.15, 8.43], [6.17, 1.8, 8.08]], "B": [[4.16, 3.35, 6.88], [10.62, 4.61, 10.58], [10.53, 6.67, 9.39], [4.82, 9.84, 8.64], [9.43, 3.78, 5.82], [6.1, 7.09, 6.96], [4.37, 0.56, 10.19], [2.44, 1.77, 6.35]], "Mg": [[10.53, 1.55, 6.23], [2.91, 1.67, 3.57], [1.12, 7.03, 5.96], [1.1, 3.65, 4.41], [5.54, 7.07, 2.88], [3.81, 8.92, 0.89], [8.32, 6.97, 5.08], [2.6, 5.97, 10.49]], "N": [[7.45, 10.13, 1.84], [0.57, 5.57, 9.96], [3.5, 4.57, 6.42], [7.7, 8.26, 10.18], [3.17, 3.74, 3.75], [3.56, 0.24, 0.48], [2.8, 7.2, 7.12], [5.51, 4.58, 2.17], [7.21, 0.88, 3.86], [7.5, 7.16, 7.08], [5.14, 0.53, 9.09], [1.17, 9.75, 0.87]], "O": [[8.83, 5.02, 5.95], [2.96, 5.63, 1.73], [8.28, 8.98, 4.32], [10.49, 3.76, 3.13], [8.75, 2.57, 5.54], [0.11, 7.98, 9.65], [0.04, 3.61, 6.09], [9.98, 3.71, 0.51], [4.13, 6.26, 4.07], [5.35, 8.02, 6.34], [7.71, 1.56, 8.82], [5.36, 6.0, 7.48], [5.2, 8.69, 9.29], [10.05, 10.52, 5.77], [6.45, 1.56, 6.37], [6.65, 3.48, 4.41], [1.36, 1.49, 10.23], [1.81, 5.84, 4.56], [10.18, 7.81, 5.39], [1.0, 7.42, 2.36], [7.33, 4.49, 8.37], [1.48, 9.95, 8.87], [5.81, 3.63, 10.14], [7.04, 6.13, 3.81], [8.54, 9.79, 7.99], [1.8, 1.51, 7.54], [1.73, 1.76, 5.21], [9.52, 8.51, 1.43], [3.48, 8.37, 2.77], [6.34, 2.0, 1.4], [4.12, 0.26, 3.51], [0.07, 9.62, 3.45], [3.98, 9.77, 7.57], [5.76, 8.98, 3.8], [1.65, 1.47, 2.19], [9.06, 10.58, 10.43], [3.86, 3.15, 1.12], [10.21, 1.09, 8.35], [3.77, 2.13, 6.41], [3.28, 9.03, 5.19], [8.09, 4.27, 2.25], [5.15, 3.38, 7.84], [9.5, 6.55, 8.48], [2.66, 7.91, 10.32], [3.73, 5.22, 9.07], [6.02, 6.16, 9.88], [5.45, 7.86, 1.08], [8.93, 1.84, 1.93]], "Si": [[7.49, 1.14, 2.15], [5.82, 4.79, 8.95], [4.13, 9.44, 3.85], [1.91, 0.66, 0.88], [8.79, 0.4, 8.9], [3.3, 5.06, 4.8], [1.06, 0.82, 8.8], [6.12, 7.71, 10.32], [0.29, 8.83, 2.06], [9.89, 9.32, 4.79], [7.21, 2.08, 5.08], [8.4, 9.35, 0.61], [6.86, 4.62, 3.25], [9.42, 3.37, 2.07], [3.67, 5.84, 7.58], [5.51, 3.31, 0.97], [3.8, 8.47, 6.62], [7.14, 9.87, 3.54], [1.39, 8.88, 10.1], [3.78, 4.31, 2.29]]}}, "density": {"method": "The volume that VASP's r²SCAN+rVV10 gave after the learned potential's quench.", "known_error": "It was 4% from the measured density (root mean square) in 45 oxide glasses and dense films.", "g_per_cm3": 2.56}, "thermal_conductivity": {"method": "Calculated by the harmonic theory of Allen and Feldman, in r²SCAN+rVV10 without spin, by our plane-wave PAW DFT code. That relaxed the cell's atoms again at its volume, to 0.003 eV/Å, and found its force constants by perturbation theory, at 500 eV and Γ. They were interpolated to 4×4×4 wavevectors, with the long-ranged forces of the Born charges. A mode's diffusivity sums its couplings to the others by the heat flux, and we gave that sum's delta function a Gaussian's standard deviation of 1.6 meV, which is four spacings of the lower half of the modes. The modes have Bose–Einstein statistics, and the structure is frozen at every temperature. Anharmonicity, the long free paths of sound waves, any electrons' heat and a film's interfaces are left out.", "known_error": "It usually reads low, and it failed its check on films. For about 55 bulk oxide glasses at room temperature, it gave a median 0.8 of the measured value, and 0.65 to 1.1 for eight in ten. About a quarter of those were measured as diffusivities, which we multiplied by our own heat capacities. For 19 oxide and nitride films the median was 0.8 too, but that range was 0.5 to 1.6, and it predicted the changes between one laboratory's films no better than assuming none. In–Zn and In–Ga–Zn oxides read 0.45 to 0.75, and no oxide of Hf or Zr could be checked. Other temperatures are nearly unchecked, and the cold values can be much lower still, as Si₃N₄'s was at 100 K.", "at_300_k_w_per_m_k": 0.921, "along_x_y_and_z_at_300_k_w_per_m_k": [0.914, 0.851, 0.999], "by_temperature_w_per_m_k": {"100 K": 0.426, "150 K": 0.618, "200 K": 0.753, "250 K": 0.85, "300 K": 0.921, "400 K": 1.02, "500 K": 1.08, "600 K": 1.11}}, "dielectric_response": {"method": "Perturbation theory in r²SCAN+rVV10 by our DFT code, on a shifted 2×2×2 mesh, with the ions' part from the harmonic modes at Γ. One soft mode can dominate that part in a cell.", "known_error": "These weren't themselves checked against measurements. In 356 oxide cells both constants were a median 2% above those of a method in VASP, whose static constant erred by about 25% against measured oxides. That one was 1.6 to 1.8 times too high for five of nine films with much La or Zr, and only 0.4 to 0.6 of the four highest measured constants, those of Nb₂O₅, SrTa₂O₆, LaLuO₃ and a bismuth borate.", "electronic_dielectric_constant": 2.65, "static_dielectric_constant": 6.34, "mean_born_charges_e": {"Al": 2.76, "B": 2.01, "Mg": 2.05, "N": -1.98, "O": -1.72, "Si": 3.14}}, "notes_on_the_results": {"caution": ["In this cell, as last relaxed in r²SCAN+rVV10 by our DFT code, boron has only two neighbours within 2 Å at 2 of 8 sites. The learned potential's fast quench often leaves such atoms, which a real glass needn't have. In r²SCAN+rVV10, cells with them typically have a harmonic mode at 1,800 to 2,100 cm⁻¹, which cells without them lack."]}, "run_times": ["r²SCAN+rVV10 relaxation, perturbation theory with a field and Allen–Feldman sums in our DFT code (100 atoms): 401 s on 16 vCPUs (AMD EPYC)."]}